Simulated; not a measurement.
{"formula": "V2Te3", "space_group": "P2_1/m", "property": "orbital make-up of the electronic states", "method": {"name": "r²SCAN, with Löwdin's projections of the states", "program": "our DFT code", "known_error": "In our tests on 61 crystals, our DFT code and VASP agreed within 0.05 eV on a centre and 1 point on a share nine times in ten, but another choice of orbitals often changes a share by 10 to 60% of itself, and typically moves a centre by 0.1 eV, or by 0.3 for an early metal's d and 0.7 for a metal's p."}, "notes": ["Our DFT code projects the states on free atoms' orbitals, made orthogonal by Löwdin's method, and our own script averages over energy, so counts and shares are approximate.", "A shell's centre is the mean energy of the middle 80% of its filled states, over all its element's atoms, and its marks are the means around their 10% and 90% points. Its count includes its share of the bonds, so a formally empty shell has one too.", "Energies are from the Fermi level, and states are counted down to −17 eV. A shell may have gaps between its marks, so its centre is a mean and needn't be a level. Weight in a distant band can pull a mark far out, and the centre too.", "Densities of states are of both spins, and are converged to about 5%, except beside narrow peaks and in dips. Those at the Fermi level are averaged over about 0.1 eV, so beside a steep edge they take in its tail.", "The rest of the states lies in shells that aren't named, such as most elements' outer s, or in no orbital, as between the atoms. Most metals' empty p shells aren't projected on, so their neighbours' counts and shares take in part of that weight.", "These states are calculated without spin–orbit coupling, which would split Te 5p.", "The remaining notes are on the crystal's structure and ground state.", "r²SCAN can give a metal moments that are too large, or that the real one lacks, and can choose the wrong order.", "r²SCAN's large moments on V made several metals' volumes over 5% too large in our tests."], "caution": "Some of these results are doubtful; see the notes after them.", "values": {"filled_shells": {"V 3d": {"electrons_per_atom": 3.8, "centre_eV": -1.78, "lower_mark_eV": -4.0, "upper_mark_eV": -0.7}, "Te 5s": {"electrons_per_atom": 1.8, "centre_eV": -11.47, "lower_mark_eV": -12.3, "upper_mark_eV": -9.1}, "Te 5p": {"electrons_per_atom": 4.5, "centre_eV": -3.13, "lower_mark_eV": -5.0, "upper_mark_eV": -1.4}}, "states_at_the_fermi_level_per_eV_per_atom": 0.16, "mean_states_per_eV_per_atom_in_ranges_from_the_fermi_level": {"−1.5 to 0 eV": 0.68, "−0.3 to 0 eV": 0.082, "0 to 0.3 eV": 0.66, "0 to 1.5 eV": 0.65}, "shares_at_the_fermi_level_percent": {"V 3d": 72, "Te 5p": 24, "Te 5s": 1, "the rest": 3}, "states_at_the_fermi_level_per_eV_per_atom_of_its_element": {"V 3d": 0.29, "Te 5s": 0.002, "Te 5p": 0.063}}, "structure": {"cell": {"a": 6.883, "b": 3.961, "c": 9.502, "beta": 104.17}, "sites": [["V", "2e", 0.1137, 0.25, 0.1456], ["V", "2e", 0.2923, 0.25, 0.5012], ["Te", "2e", 0.5238, 0.25, 0.3151], ["Te", "2e", 0.7402, 0.25, 0.9975], ["Te", "2e", 0.9678, 0.25, 0.6551]], "relaxed_in": "r²SCAN", "starting_structure": "a calculated one from the Alexandria database"}, "ground_state": {"method": "r²SCAN", "program": "our DFT code", "energy_above_hull_meV_per_atom": 28, "magnetic_order": "ferrimagnetic", "kind_of_order_is_decided_in_this_method": false}, "notes_on_the_results": {"notes": ["Averaged over about 0.1 eV, the curve that gives the ranges' means has 0.269 at its own Fermi level, so the figures at the Fermi level depend much on how the states are smeared and sampled.", "Within 1.5 eV of the Fermi level the density of states, per eV and atom and averaged over about 0.1 eV, is highest (1.37) at −0.85 eV. It stays above half of that from −1.28 to −0.58 eV. Within 1.5 eV of the Fermi level it is lowest (0.077) at −0.15 eV.", "The remaining notes are on the crystal's structure and ground state.", "Another structure of this formula, one built by analogy in space group P-1, lies 24 meV per atom below the crystal.", "Its opposed V moments are equal, as in an antiferromagnet, and it counts as ferrimagnetic only because no symmetry relates their sites."]}, "run_times": {"this_property": ["Our DFT code, r²SCAN single point with density of states (10 atoms, 216 k-points, 1,190-point k-mesh for the density of states, spin-polarised): 1.7 min on 16 vCPUs (AMD EPYC)."]}}